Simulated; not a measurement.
{"formula": "RbPbPS4", "space_group": "P2_12_12_1", "property": "lattice thermal conductivity", "of": {"temperature_K": 300}, "method": {"name": "the phonons' Boltzmann equation with three-phonon, four-phonon and isotope scattering, and wave-like tunnelling between branches, on forces from r²SCAN+rVV10", "program": "The DFT code, phono3py 4.13 and FourPhonon 1.3, with our own scripts for the force constants and the isotopes' scattering", "known_error": "In our test of r²SCAN near 300 K on 7 crystals with such strongly damped phonons, it was typically a factor of 1.4 from the measured value, and mostly too low. Our tests used an earlier version of our scripts."}, "notes": ["The conductivity is a mean over directions, for the perfect lattice as it is at 0 K, whether or not that survives to this temperature.", "The force constants were fitted to the forces in 70 randomly displaced supercells, with Born charges found by perturbation theory with r²SCAN.", "The strongest bonds set the cubic forces' share, which says little of a loosely held atom.", "The carriers' medians are weighted by the heat that each mode carries, and that of the free path needn't be the product of the other two. These medians follow whichever modes still carry the heat, so more scattering can raise them.", "The carriers' speed along a direction is only its part that way, and the figures that name no direction are of the mean.", "Branches are counted from the lowest at each wavevector.", "The phonons' mesh has 189 wavevectors, and a listed mode's share of the heat is that of all its equivalent wavevectors together. The modes nearest Γ also stand for the longer waves that the mesh misses, so their shares, and those of the lowest frequencies, depend on the mesh. The four-phonon rates are sampled at random, so the lifetime and share of a mode that is scattered mostly that way can be far off.", "Tunnelling between branches is in the conductivity, and is left out of the shares of the heat and of the medians.", "Wavevectors q are in the reciprocal axes of the conventional cell.", "The vibrations are calculated without spin–orbit coupling, which can shift them with such heavy atoms.", "The remaining notes are on the crystal's structure and ground state.", "The gap in r²SCAN+rVV10 is typically 20 to 30% too narrow, by our tests.", "With spin–orbit coupling a gap in r²SCAN+rVV10 is usually too narrow, so it needn't be nearer the real one than the gap without."], "caution": "Some of these results are doubtful; see the notes after them.", "structure": {"cell": {"a": 6.435, "b": 6.712, "c": 17.191}, "sites": [["Rb", "4a", 0.0114, 0.0045, 0.0423], ["Pb", "4a", 0.2117, 0.5262, 0.7302], ["P", "4a", 0.2191, 0.0114, 0.3476], ["S", "4a", 0.0438, 0.5062, 0.0866], ["S", "4a", 0.098, 0.7502, 0.8745], ["S", "4a", 0.1114, 0.2411, 0.8675], ["S", "4a", 0.1511, 0.0336, 0.2304]], "relaxed_in": "r²SCAN+rVV10", "starting_structure": "a measured one from the Crystallography Open Database"}, "values": {"conductivity_W_per_m_K": 0.41, "conductivity_by_axis_W_per_m_K": {"a": 0.35, "b": 0.6, "c": 0.27}, "isotopically_pure_conductivity_W_per_m_K": 0.41, "conductivity_in_100_nm_grains_W_per_m_K": 0.38, "conductivity_by_axis_within_one_100_nm_grain_W_per_m_K": {"a": 0.33, "b": 0.56, "c": 0.24}, "frequency_below_which_heat_is_carried_in_100_nm_grains_cm-1": {"50%": 24, "90%": 215}, "percent_of_heat_by_the_lowest_three_branches_in_100_nm_grains": 49, "lattice_thermal_diffusivity_mm2_per_s": 0.29, "isochoric_heat_capacity_MJ_per_m3_K": 1.39, "heat_carriers": {"median_free_path_nm": null, "median_speed_km_per_s": 1.4, "median_lifetime_ps": null, "percent_of_heat_capacity_that_carries_half_the_heat": null}, "heat_carriers_along_the_best_direction": {"median_speed_km_per_s": 1.2, "median_lifetime_ps": null, "percent_of_heat_capacity_that_carries_half_the_heat": null}, "heat_carriers_along_the_worst_direction": {"median_speed_km_per_s": 1.2, "median_lifetime_ps": null, "percent_of_heat_capacity_that_carries_half_the_heat": null}, "frequency_below_which_heat_is_carried_cm-1": {"50%": 23, "90%": 150}, "percent_of_heat_by_frequency_cm-1": {"0 to 50": 76, "50 to 100": 11, "100 to 150": 3, "150 to 200": 1, "200 to 250": 1, "250 to 300": 5, "over 300": 4}, "percent_of_heat_by_branch": {"1": 19, "2": 13, "3": 20, "4": 13, "5": 6, "6": 1, "7 to 84": 27}, "modes_that_carry_the_most_heat": [{"branch": 3, "at": "q = (0, 1/7, 1/3)", "equivalent_wavevectors": 4, "frequency_cm-1": 18, "speed_km_per_s": 1.7, "lifetime_ps": null, "percent_of_heat": null}, {"branch": 4, "at": "q = (0, 1/7, 0)", "equivalent_wavevectors": 2, "frequency_cm-1": 22, "speed_km_per_s": 2.8, "lifetime_ps": null, "percent_of_heat": null}, {"branch": 4, "at": "q = (0, 0, 1/3)", "equivalent_wavevectors": 2, "frequency_cm-1": 19, "speed_km_per_s": 2.7, "lifetime_ps": null, "percent_of_heat": null}, {"branch": 3, "at": "q = (1/9, 1/7, 1/3)", "equivalent_wavevectors": 8, "frequency_cm-1": 19, "speed_km_per_s": 1.5, "lifetime_ps": null, "percent_of_heat": null}, {"branch": 3, "at": "q = (0, 0, 1/3)", "equivalent_wavevectors": 2, "frequency_cm-1": 11, "speed_km_per_s": 1.7, "lifetime_ps": null, "percent_of_heat": null}, {"branch": 1, "at": "q = (1/9, 1/7, 0)", "equivalent_wavevectors": 4, "frequency_cm-1": 13, "speed_km_per_s": 1.6, "lifetime_ps": null, "percent_of_heat": null}, {"branch": 3, "at": "q = (1/9, 0, 0)", "equivalent_wavevectors": 2, "frequency_cm-1": 13, "speed_km_per_s": 1.9, "lifetime_ps": null, "percent_of_heat": null}, {"branch": 1, "at": "q = (1/9, 1/7, 1/3)", "equivalent_wavevectors": 8, "frequency_cm-1": 15, "speed_km_per_s": 1.5, "lifetime_ps": null, "percent_of_heat": null}], "heat_capacity_weighted_anharmonic_linewidth_percent_of_frequency": 7.0, "cubic_forces_at_classical_thermal_displacements_percent_of_harmonic": 18, "four_phonon_percent_of_heat_carrying_phonons_scattering": 16, "tunnelling_percent_of_conductivity": 37}, "ground_state": {"method": "r²SCAN+rVV10", "program": "dft", "energy_above_hull_meV_per_atom": 0, "magnetic_order": "none"}, "notes_on_the_results": {"notes": ["The isotopes' scattering is by Tamura's formula, with each atom's density of modes from our own sum over 11,904 wavevectors, in place of phono3py's widths.", "The conductivity along c may not be converged, since the mesh of phonons has no more wavevectors along c than the coarser one that checks it.", "In a piezoelectric crystal single modes' lifetimes are sensitive to the dynamical quadrupoles, which are left out. So the listed modes have no lifetimes or shares of the heat, and only the speed is given for the carriers.", "The conductivity would be 14% higher without four-phonon scattering, and 2% lower in the relaxation-time approximation.", "Our own correction for the longest sound waves, which phono3py's mesh samples poorly, gives 10% of the conductivity.", "The grains' walls are taken to scatter every phonon. The conductivity in grains includes 0.15 W/(m K) of tunnelling, which was calculated again with the walls' scattering added to the modes' widths. The values by axis within one grain include tunnelling.", "Tunnelling isn't calculated again for the mean values without four-phonon scattering and with one isotope of each element, but is held at 0.15 W/(m K).", "By the fitted force constants, the lowest optical mode at Γ is 10 cm⁻¹, moving the atoms mostly along a, with 50% of its kinetic energy on Pb, 31% on S and 12% on Rb; and the lowest mode of the waves that double the cell, at q = (0, 0, 1/2), is 7 cm⁻¹, moving the atoms mostly along a, with 48% of its kinetic energy on Pb, 30% on S and 15% on Rb. Under 40 cm⁻¹ the fit can be off by tens of cm⁻¹, and can hide a weak instability. A mode can be low because its atoms are heavy, so these shares needn't show which atom is held most loosely.", "At 300 K its phonons are strongly damped. Heat then also shifts their frequencies, which is left out, and can change the value by a third or more.", "In its harmonic spectrum, by frozen waves, a mode at Γ or on the zone's boundary is too soft, beside the calculation's noise, to be sure of its frequency or that it's real."]}, "run_times": {"this_property": ["Drawing of randomly displaced supercells: 2 s on 4 vCPUs (AMD EPYC).", "r²SCAN+rVV10 single point, 74 runs: from 10 s (84 atoms, 3 k-points) to 2.1 min (140 atoms, 4 k-points) on 16 vCPUs, summing to 32 min.", "r²SCAN DFPT permittivity and Born charges with their ground state (28 atoms, 24 k-points, further k-points of its own for the field's response): 49 s on 16 vCPUs (AMD EPYC).", "phono3py and FourPhonon, phonon Boltzmann transport with three-phonon scattering and randomly sampled four-phonon processes, after a fit of force constants to given forces (28 atoms, 189 three-phonon q-points): 11 min on 16 vCPUs (Intel Xeon).", "Together these used 12 vCPU-hours."]}}